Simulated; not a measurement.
{"fragment": "Ti(CH3)2Cp", "formula": "TiC7H11", "abbreviations": {"Cp": "cyclopentadienyl, C5H5"}, "face": "TiSi(210)", "about": "Part of a network of reactions for the thermal atomic layer deposition of TiSi on itself. The slab was cut from the crystal at rev-vdW-DF2's lattice (a = 6.520, b = 3.632, c = 4.994 Å), and is 8.2 Å thick, with its lowest 56% of atoms held and Si outermost. In rev-vdW-DF2 it had the lowest surface energy of 38 endings of 9 low-index faces that aren't polar, each in its smallest cell, at chemical potentials midway between those of the film's equilibria with its two neighbouring solids. In rev-vdW-DF2's tests of this slab with Cl, CO and an adatom, a finer k-mesh than the energies' moved an energy of adsorption by up to 0.005 eV (0.3%), a wider cell (where the site was the same) by 0.006 eV (0.4%), and more held layers by 0.03 eV (1.6%), where the percentages are of those energies' mean size.", "method": "Plane-wave PAW DFT. rev-vdW-DF2 made the structures and vibrations, from starts that learned potentials proposed, and r²SCAN+rVV10, optB88-vdW and RPBE are single points on those structures. optB88-vdW is close kin to rev-vdW-DF2, so their agreement shows little, and RPBE has no dispersion, so it binds large fragments too weakly. A star marks what is adsorbed. Each fragment is alone in its cell on a clean face, where a film that grows is crowded and rough. Energies are electronic, with no zero-point energy unless they say so. The slab is Ti32Si32, with its lowest 36 atoms held, in a cell of 0.97 nm² by 25 Å, with a dipole correction. Its k-mesh is 2×2 shifted for structures and 3×3 shifted for energies, which are extrapolated from a Gaussian smearing of 0.2 eV. Each energy had a search for lower electronic states. rev-vdW-DF2's also tested for a magnet, and the other methods have spin only where it found one. Free molecules and solids were relaxed in rev-vdW-DF2 too, in cells and meshes of their own, and each method has one cutoff for them and the slab. Atoms count as bonded within 1.22 times the sum of their covalent radii plus 0.1 Å, and hollows of different stacking aren't told apart. Wavenumbers are with the slab held still, so by the reduced mass the stretch of a bond to one of its atoms is too low, by up to about half where that atom is much the lighter.", "search": "The learned potential PET-MAD relaxed 112 starts, which were made by docking it at random sites. It then tried 96 changes to the lowest. Another learned potential relaxed 144 more starts. DFT relaxed 5 of the proposed structures.", "known_errors": ["Against 9 binding energies of H, O and small molecules on Ru, Rh and Ir, derived from measurements, the mean absolute error was 0.33 eV (29% of the mean size) in rev-vdW-DF2, 0.49 (43%) in r²SCAN+rVV10, 0.33 (29%) in optB88-vdW and 0.29 (25%) in RPBE. In rev-vdW-DF2, all of them were too strong. RPBE's error is mostly that of NH₃ and two alkanes, which it binds too weakly or not at all. In rev-vdW-DF2, 7 differences between them of over 0.2 eV (0.61 on average) were 25% off, and 100% had the right sign. So rev-vdW-DF2 missed our pass mark (0.2 eV and 25%, with differences under 50% off and 85% right in sign). Trends between faces are barely tested. No measured case had a halogen, a precursor or a large ligand, or was on Mo or a compound.", "In all 26 whole reactions that were checked against tabulated enthalpies (of metal halides, carbonyls and RuO₄), all four methods put the way from the gaseous precursor to the film too far uphill, by a mean 1.6 to 1.9 eV a molecule (47% to 57% of the mean size). Their spread doesn't show this error, and how it's shared among the steps is unknown.", "A random 75 early fragments were searched again, about three times as hard and from another seed. In rev-vdW-DF2 that found a state over 0.1 eV lower (3% of a mean formation energy) in 6 of them, by at most 0.8 eV. The larger ones among them had had about 50 to 65 starts on PET-MAD, where later ones have 112."], "first_starts_that_became_something_else_on_PET-MAD": {"Ti(CH3)(Cp)* + CH3*": 11, "Ti(C6H6)(CH3)* + H2*": 1, "Ti(cyclo[CH2CHCHCHCHCH])(CH3)* + H*": 1}, "formation_energy_eV": {"reaction": "Ti(solid) + 7 CH4(g) → Ti(CH3)2(Cp)* + 8.5 H2(g)", "rev-vdW-DF2": 4.55, "r²SCAN+rVV10": 5.14, "optB88-vdW": 4.49, "RPBE": 6.99, "range": "2.50 eV, 47% of their mean size (0.65 eV without RPBE)", "signs": "agree"}, "in_rev-vdW-DF2": {"bonded": "Ti to 2 Si and 3 Ti; C to 1 Ti (×2); H to 1 Ti (×2)", "bonds_to_the_slab_Å": {"Ti1–Si(s)": [2.53, 2.7], "Ti1–Ti(s)": [3.1, 3.18, 3.4], "C2–Ti(s)": [2.31], "H4–Ti(s)": [2.04], "C6–Ti(s)": [2.63], "H7–Ti(s)": [2.06]}, "own_bonds_Å": {"Ti1–C2": 2.26, "Ti1–C6": 2.19, "Ti1–C10": 2.41, "Ti1–C12": 2.42, "C10–C12": 1.43, "Ti1–C14": 2.41, "C12–C14": 1.41, "Ti1–C16": 2.4, "C14–C16": 1.42, "Ti1–C18": 2.41, "C10–C18": 1.42, "C16–C18": 1.41}, "bader_charge_e": -0.15, "bader_charges_e": {"Ti1": 1.52, "C2": -0.54, "C6": -0.47, "C10": -0.22, "C12": -0.12, "C14": -0.12, "C16": -0.12, "C18": -0.13}, "work_function_eV": {"clean": 4.59, "with_it": 3.87}, "d_band_centre_of_the_bonded_atoms_when_clean_eV": 1.03, "largest_move_of_a_slab_atom_Å": 0.23, "wavenumbers_cm-1": "64 73 91 133 141 170 189 227 249 273 289 329 334 359 369 382 438 520 588 593 596 654 680 788 798 815 825 853 894 946 975 1018 1040 1057 1121 1227 1228 1243 1291 1306 1349 1361 1409 1416 1419 1420 2593 2662 2859 2893 2927 2969 3024 3125 3133 3144 3154", "poses_and_their_eV_above_it_on_the_structures_mesh": [["Ti to 2 Si and 3 Ti; C to 1 Ti (×2); H to 1 Ti (×2)", 0.0], ["Ti to 2 Si and 3 Ti; C to 1 Ti (×2); H to 1 Ti (×2)", 0.07], ["Ti to 2 Si and 2 Ti; C to 1 Ti (×2); H to 1 Ti", 0.35], ["Ti to 2 Si and 3 Ti; C to 1 Ti (×2); H to 1 Ti (×2)", 0.36]], "structure_Å": "Ti1 0.00 0.00 1.62; C2 -0.07 2.22 2.05; H3 0.85 2.53 2.57; H4 -0.50 3.18 1.64; H5 -0.83 1.97 2.82; C6 -2.16 -0.23 1.95; H7 -3.01 -0.11 1.22; H8 -2.41 0.54 2.71; H9 -2.35 -1.22 2.39; C10 1.70 -1.54 2.35; H11 2.41 -2.20 1.81; C12 0.49 -1.96 2.96; H13 -0.03 -2.90 2.77; C14 0.06 -0.94 3.84; H15 -0.84 -0.95 4.44; C16 1.02 0.11 3.80; H17 0.98 1.04 4.36; C18 2.04 -0.26 2.89; H19 2.91 0.33 2.61; Si(s) 0.35 0.09 -0.88; Ti(s) -2.20 0.08 -0.66; Ti(s) -0.19 2.46 -0.24; Ti(s) 2.05 -1.87 -0.34; Si(s) -0.57 -2.01 -0.08"}, "run_times": ["a search for a fragment's poses with the learned potential PET-MAD (83 atoms): 678 s on 16 vCPUs (Intel Xeon).", "relaxations with a learned potential, and not DFT (83 atoms): 17 s on one shared H100.", "rev-vdW-DF2 relaxation of a slab, 6 runs (64 to 83 atoms): 52 to 390 s each on 16 vCPUs (AMD EPYC, Intel Xeon).", "rev-vdW-DF2 single point on a slab, with a search for lower electronic states, 3 runs (64 to 83 atoms): 60 to 227 s each on 16 vCPUs (AMD EPYC, Intel Xeon).", "r²SCAN+rVV10 single point on a slab, with a search for lower electronic states, 2 runs (64 to 83 atoms): 346 to 373 s each on 16 vCPUs (Intel Xeon).", "optB88-vdW single point on a slab, with a search for lower electronic states, 2 runs (64 to 83 atoms): 72 s each on 16 vCPUs (Intel Xeon).", "RPBE single point on a slab, with a search for lower electronic states, 2 runs (64 to 83 atoms): 27 to 32 s each on 16 vCPUs (AMD EPYC, Intel Xeon).", "rev-vdW-DF2 force constants of an adsorbate by finite differences in the DFT code, 4 runs (83 atoms): 327 to 567 s each on 16 vCPUs (AMD EPYC, Intel Xeon)."]}